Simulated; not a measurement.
{"formula": "La2FeSi", "space_group": "R3m", "property": "band gap", "method": {"name": "HSE06, without phonons or spin–orbit coupling", "program": "dft", "known_error": "In our tests HSE06 closed several narrow gaps, of up to 0.3 eV, and an optical one of 0.75 eV. A zero can also be false where the real crystal has a lower symmetry."}, "notes": ["The remaining notes are on the crystal's structure and ground state.", "r²SCAN puts the magnetic metals Cr, Fe and Co too low in energy beside many of their compounds, so one that has been made can seem unstable, most of all where that element is among its competing phases.", "r²SCAN+rVV10 can give a metal moments that are too large, or that the real one lacks, and can choose the wrong order."], "structure": {"cell": {"a": 4.127, "c": 22.972}, "sites": [["La", "3a", 0, 0, 0], ["La", "3a", 0, 0, 0.1748], ["Fe", "3a", 0, 0, 0.4195], ["Si", "3a", 0, 0, 0.7553]], "relaxed_in": "r²SCAN+rVV10", "starting_structure": "a calculated one from the Alexandria database"}, "values": {"band_gap_eV": 0.0}, "ground_state": {"method": "r²SCAN+rVV10", "program": "dft", "energy_above_hull_meV_per_atom": 169, "band_gap_eV": 0.0, "magnetic_order": "antiferromagnetic"}, "notes_on_the_results": {"notes": ["The bands touch, cross or nearly do, so any gap is under 0.05 eV.", "The band edges aren't followed once the gap has closed, so how far the bands overlap or have crossed is unknown."]}, "run_times": {"this_property": ["HSE06 single point with band energies, 4 runs (8 atoms, 100 k-points, spin-polarised): from 1.7 min (bands at 6 k-points) to 3.2 min (bands at 18 k-points) on 16 vCPUs (AMD EPYC), summing to 9.8 min.", "HSE06 single point (8 atoms, 100 k-points, spin-polarised): 71 s on 16 vCPUs (AMD EPYC).", "Together these used 2.9 vCPU-hours."]}}